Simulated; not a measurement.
{"formula": "Sr2Ir3PdGe4", "space_group": "P-4m2", "property": "plasma frequency and Fermi velocity", "method": {"name": "r²SCAN", "program": "The DFT code and BoltzTraP2 26.3.1", "known_error": "In our tests on 28 metals, its plasma frequencies missed the measured ones by 13% in the median and were mostly too high, most of all in the magnets Fe and FeSn, at 1.7 and 2.6 times the measured."}, "notes": ["BoltzTraP2 interpolated the bands from 126 irreducible k-points. The sums over the Fermi surface are at 300 K, without spin–orbit coupling. The plasma frequency is Drude's, unscreened. All electrons are taken to have one mean free path λ, which isn't calculated. Correlations that make electrons heavier are left out."], "structure": {"cell": {"a": 4.351, "c": 10.056}, "sites": [["Sr", "2g", 0, 0.5, 0.253], ["Ir", "1a", 0, 0, 0], ["Ir", "2g", 0, 0.5, 0.6245], ["Pd", "1b", 0.5, 0.5, 0], ["Ge", "1c", 0.5, 0.5, 0.5], ["Ge", "1d", 0, 0, 0.5], ["Ge", "2g", 0, 0.5, 0.872]], "relaxed_in": "r²SCAN", "starting_structure": "a calculated one from the Alexandria database"}, "values": {"plasma_frequency_eV": 3.63, "rms_fermi_velocity_1e5_m_per_s": 3.86, "resistivity_times_mean_free_path_1e-16_ohm_m2": 15.5, "lowest_plasma_frequency_eV": 1.77, "highest_plasma_frequency_eV": 4.27, "resistivity_times_mean_free_path_along_best_axis_1e-16_ohm_m2": 11.6, "resistivity_times_mean_free_path_along_worst_axis_1e-16_ohm_m2": 47.2}, "ground_state": {"method": "r²SCAN", "program": "dft", "energy_above_hull_meV_per_atom": 66, "magnetic_order": "none"}, "notes_on_the_results": {"notes": ["The plasma frequency is 4.27 eV in the ab plane and 1.77 along c, with a root mean square of 3.63. On their own k-mesh, these sums have 0.64 states per eV and atom at the Fermi level.", "The resistivity times λ is 11.6 × 10⁻¹⁶ Ω m² in the ab plane and 47.2 along c, with a harmonic mean of 15.5."]}, "run_times": {"this_property": ["r²SCAN single point with band energies (10 atoms, 256 k-points, bands at 50 k-points): 39 s on 4 vCPUs (AMD EPYC).", "r²SCAN single point with band energies, 2 runs (10 atoms, 256 k-points): 16 s (bands at 126 k-points) and 34 s (bands at 320 k-points) on 16 vCPUs (AMD EPYC).", "BoltzTraP2, band interpolation and Boltzmann transport, 2 runs (10 atoms, 8 bands): 4 s (50 irreducible k-points) and 5 s (126 irreducible k-points) on 4 vCPUs (AMD EPYC).", "Together these used 17 vCPU-minutes."]}}